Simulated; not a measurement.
{"formula": "Fr2CaI2Cl2", "space_group": "I4/mmm", "property": "spin–orbit splittings at the band edges", "method": {"name": "r²SCAN with spin–orbit coupling", "program": "dft", "known_error": "In our tests on 11 semiconductors with no atom heavier than tellurium, r²SCAN's split-off energies were typically 5% under the measured ones (in Carrier and Wei, arXiv:cond-mat/0403409), while its gaps are usually too narrow, and its spin splittings have had only one test against measurement (Sakano et al., arXiv:1205.3005)."}, "notes": ["The bands, and so the gap, were made self-consistent with spin–orbit coupling, with no atom moved.", "The crystal has an inversion, which with time reversal keeps every level twofold, so no band's spins are split.", "The remaining notes are on the crystal's structure and ground state.", "Nearly all the compounds of Fr from which the hull is built are copies of like elements' compounds, so a missing competing phase is likelier than usual.", "The gap of a halide in r²SCAN+rVV10 is typically 25 to 35% too narrow, by our tests.", "With spin–orbit coupling a gap in r²SCAN+rVV10 is usually too narrow, so it needn't be nearer the real one than the gap without."], "values": {"r²SCAN_gap_without_the_coupling_eV": 4.84, "r²SCAN_gap_with_the_coupling_eV": 4.49, "valence_top_at": "Γ", "conduction_bottom_at": "Γ", "valence_spin_splitting_meV": 0, "valence_spin_splitting_coefficient_α_eV_Å": 0, "conduction_spin_splitting_meV": 0, "conduction_spin_splitting_coefficient_α_eV_Å": 0}, "structure": {"cell": {"a": 5.485, "c": 19.085}, "sites": [["Fr", "4e", 0, 0, 0.3679], ["Ca", "2a", 0, 0, 0], ["I", "4e", 0, 0, 0.1637], ["Cl", "4c", 0, 0.5, 0]], "relaxed_in": "r²SCAN+rVV10", "starting_structure": "a guess, made by putting other elements into another crystal's structure, with its cell estimated from like compounds, by learned potentials and a fit to DFT's volumes"}, "ground_state": {"method": "r²SCAN+rVV10", "program": "dft", "energy_above_hull_meV_per_atom": 0, "magnetic_order": "none"}, "notes_on_the_results": {"notes": ["Without the coupling, neither edge is a threefold level that lies clear of the other bands, so no split-off energy is given."]}, "run_times": {"this_property": ["r²SCAN single point, 2 runs (7 atoms): 6 s (36 k-points) and 10 s (147 k-points) on 4 vCPUs (Intel Xeon).", "r²SCAN single point with band energies, 2 runs (7 atoms, 36 k-points): 14 s (bands at 49 k-points) and 20 s (bands at 17 k-points) on 4 vCPUs (Intel Xeon).", "r²SCAN+SOC single point with band energies (7 atoms, 36 k-points, with a search for the band edges over many further k-points): 97 s on 16 vCPUs (Intel Xeon).", "Together these used 29 vCPU-minutes."]}}